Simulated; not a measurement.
{"material": "amorphous Zn₀.₆Hf₀.₄O₁.₄ on Si", "family": "amorphous insulators on silicon, germanium and other cubic channels", "design": {"channel": "Si", "host": "Zn", "guest": "Hf", "share": 0.4, "nitrogen": 0}, "what": "one periodic stack of amorphous Zn₀.₆Hf₀.₄O₁.₄ and Si(001), with two interfaces", "formula": "Hf22Zn33O93Si88", "method": "A stack is periodic, with two abrupt interfaces on Si(001), and has no native oxide, interlayer, hydrogen or fixed charge. The insulator has just enough extra anions to take the electrons of the faces' cut bonds. The insulator was melted and quenched between the faces by the learned potential PET-MAD, with every mass set to 25 u, under restraints that keep the channel whole, its back bonds free of anions, the anions apart and the film unpolarised. Then r²SCAN relaxed it for up to about eight steps at one k-point, with the channel's inner planes held, and lined up the two sides by the potentials at their atoms. The insulator's edges are medians over 6 cells of the glass alone, which PET-MAD quenched and r²SCAN relaxed. They are from PBE0 with 1/ε∞ of exact exchange, in one snapshot of PET-MAD's zero-point and 300 K vibrations. The channel's edges are HSE06's at r²SCAN's lattice, with the valence edge raised as spin–orbit coupling raises r²SCAN's. The code is our DFT code, but for the channel's lattice and spin–orbit shift and the glass's ε∞, which are VASP's.", "check_against_measurements": {"summary": "This method failed its check, against internal photoemission from one group on 12 channels and photoemission from seven groups on silicon. Between channels, a change in the insulator's conduction edge over the channel's valence edge was 0.68 eV off (root mean square), where 0.5 was allowed and predicting no change gives 0.70. A change of insulator was 0.69 eV off for electrons, against 0.64, and 0.87 for holes, against 0.92. Without silica, both were about twice as far off as predicting no change. Against internal photoemission, the conduction edges of insulators other than silica lay 0.5 eV too low on silicon, on average, and 0.5 eV too high on germanium. Barriers for holes were 0.7 eV too high on average, and Al₂O₃'s and HfO₂'s on silicon 0.9 to 2.3 eV too high. Nine of the alloy channels weren't compared, SiGe among them. The channel's gap, which the barrier for electrons subtracts, is unchecked, as are the density, the permittivity and the bonds.", "properties": {}}, "caveats": ["The potential feels no long-range field, and it sets where the ions near the interface end up, and so the interface's dipole. Melting eight pairs again in r²SCAN moved their mean barriers by up to 0.7 eV, and the standard errors leave that out.", "A stack has a gap if r²SCAN gives it over 0.3 eV at its one k-point. The others are averaged in, and the mean is unsound if they are the majority.", "By our own rule, a cell is partly crystallised if its cations' strongest Bragg peak is over half a perfect crystal's. Glassy ones have 0.15 to 0.4 of it, and some lie between.", "The hybrid's gaps of these glasses can miss those of real films by about 2 eV either way. Silica's is 9.9 eV against a measured 8.9 (Afanas'ev and Stesmans, 2000)."], "this_stack": {"electron_barrier_ev": 0.278, "hole_barrier_ev": 3.223, "r2scan_gap_at_one_k_point_ev": 1.213}, "mean_of_all_stacks": {"electron_barrier_ev": 0.155, "hole_barrier_ev": 3.345, "percent_with_a_gap": 100.0}, "partly_crystallised": false, "strongest_bragg_peak_of_the_cations": 0.254, "mean_atom_of_the_channel_faces": {"bonds_to_insulator_anions": 2.0, "bonds_to_insulator_cations": 0.0, "bonds_along_the_face": 0.0, "share_with_under_four_bonds": 0.0}, "largest_force_left_ev_angstrom": 0.084, "quench_ps": 14.7, "structure_from_learned_potential": {"lattice_angstrom": [[10.88, 0.0, 0.0], [0.0, 10.88, 0.0], [0.0, 0.0, 32.319]], "sites_fractional": [["Si", 0.0125, 0.0259, 0.4225], ["Si", 0.2361, 0.2162, 0.422], ["Si", 0.9791, 0.4705, 0.4173], ["Si", 0.2629, 0.7676, 0.4169], ["Si", 0.4736, 0.9757, 0.42], ["Si", 0.765, 0.2701, 0.4221], ["Si", 0.5154, 0.5328, 0.4213], ["Si", 0.7288, 0.7378, 0.4245], ["Si", 0.1305, 0.3672, 0.3798], ["Si", 0.3753, 0.1209, 0.3777], ["Si", 0.1155, 0.878, 0.3797], ["Si", 0.3742, 0.6271, 0.3767], ["Si", 0.6211, 0.3795, 0.3816], ["Si", 0.8723, 0.1297, 0.3792], ["Si", 0.6256, 0.8756, 0.3799], ["Si", 0.8725, 0.6269, 0.3817], ["Si", 0.0012, 0.2489, 0.3364], ["Si", 0.2466, 0.9974, 0.3364], ["Si", 0.9966, 0.7489, 0.3378], ["Si", 0.2495, 0.4975, 0.3371], ["Si", 0.5008, 0.252, 0.338], ["Si", 0.7502, 0.0009, 0.3377], ["Si", 0.5015, 0.7523, 0.336], ["Si", 0.7481, 0.5013, 0.3379], ["Si", 0.125, 0.125, 0.2945], ["Si", 0.375, 0.375, 0.2945], ["Si", 0.125, 0.625, 0.2945], ["Si", 0.375, 0.875, 0.2945], ["Si", 0.625, 0.125, 0.2945], ["Si", 0.875, 0.375, 0.2945], ["Si", 0.625, 0.625, 0.2945], ["Si", 0.875, 0.875, 0.2945], ["Si", 0.0, 0.0, 0.2525], ["Si", 0.25, 0.25, 0.2525], ["Si", 0.0, 0.5, 0.2525], ["Si", 0.25, 0.75, 0.2525], ["Si", 0.5, 0.0, 0.2525], ["Si", 0.75, 0.25, 0.2525], ["Si", 0.5, 0.5, 0.2525], ["Si", 0.75, 0.75, 0.2525], ["Si", 0.125, 0.375, 0.2104], ["Si", 0.375, 0.125, 0.2104], ["Si", 0.125, 0.875, 0.2104], ["Si", 0.375, 0.625, 0.2104], ["Si", 0.625, 0.375, 0.2104], ["Si", 0.875, 0.125, 0.2104], ["Si", 0.625, 0.875, 0.2104], ["Si", 0.875, 0.625, 0.2104], ["Si", 0.0, 0.25, 0.1683], ["Si", 0.25, 0.0, 0.1683], ["Si", 0.0, 0.75, 0.1683], ["Si", 0.25, 0.5, 0.1683], ["Si", 0.5, 0.25, 0.1683], ["Si", 0.75, 0.0, 0.1683], ["Si", 0.5, 0.75, 0.1683], ["Si", 0.75, 0.5, 0.1683], ["Si", 0.125, 0.125, 0.1262], ["Si", 0.375, 0.375, 0.1262], ["Si", 0.125, 0.625, 0.1262], ["Si", 0.375, 0.875, 0.1262], ["Si", 0.625, 0.125, 0.1262], ["Si", 0.875, 0.375, 0.1262], ["Si", 0.625, 0.625, 0.1262], ["Si", 0.875, 0.875, 0.1262], ["Si", 0.0031, 0.998, 0.0824], ["Si", 0.2521, 0.2496, 0.0837], ["Si", 0.0024, 0.499, 0.0843], ["Si", 0.2491, 0.7517, 0.0824], ["Si", 0.4997, 0.002, 0.0859], ["Si", 0.75, 0.2545, 0.0821], ["Si", 0.502, 0.5008, 0.0817], ["Si", 0.7519, 0.7491, 0.0839], ["Si", 0.1311, 0.3762, 0.0419], ["Si", 0.3812, 0.1272, 0.0425], ["Si", 0.1266, 0.8769, 0.0372], ["Si", 0.3789, 0.6289, 0.0398], ["Si", 0.6306, 0.3861, 0.0362], ["Si", 0.8841, 0.1295, 0.0414], ["Si", 0.6249, 0.8783, 0.0449], ["Si", 0.8842, 0.6308, 0.0422], ["Si", 0.9887, 0.2754, 0.9983], ["Si", 0.2753, 0.989, 0.999], ["Si", 0.0245, 0.7249, 0.9953], ["Si", 0.2366, 0.5178, 0.9995], ["Si", 0.5269, 0.2285, 0.9992], ["Si", 0.7353, 0.0199, 0.0052], ["Si", 0.4826, 0.7823, 0.0006], ["Si", 0.7897, 0.4953, 0.9962], ["O", 0.7798, 0.3798, 0.7652], ["Hf", 0.6841, 0.7218, 0.8345], ["Zn", 0.6175, 0.7091, 0.7278], ["O", 0.2355, 0.0604, 0.9577], ["Hf", 0.3939, 0.9045, 0.6661], ["Zn", 0.6134, 0.3225, 0.7814], ["Hf", 0.5112, 0.3451, 0.5846], ["O", 0.2316, 0.9321, 0.6365], ["O", 0.5038, 0.4524, 0.7934], ["O", 0.3676, 0.8711, 0.426], ["O", 0.8818, 0.3793, 0.9938], ["O", 0.5916, 0.1466, 0.7862], ["Zn", 0.6023, 0.8808, 0.4958], ["O", 0.8439, 0.8195, 0.6588], ["O", 0.7235, 0.0237, 0.6263], ["O", 0.0261, 0.7761, 0.5196], ["Hf", 0.9782, 0.643, 0.5624], ["Hf", 0.9144, 0.6535, 0.6608], ["Zn", 0.417, 0.6047, 0.5153], ["O", 0.9037, 0.5129, 0.7052], ["O", 0.5506, 0.4876, 0.9017], ["Zn", 0.1046, 0.2696, 0.6408], ["Hf", 0.9098, 0.6599, 0.898], ["Zn", 0.9022, 0.2615, 0.786], ["O", 0.0274, 0.5621, 0.7898], ["O", 0.5537, 0.7507, 0.9572], ["Hf", 0.586, 0.0665, 0.582], ["Hf", 0.2321, 0.1436, 0.8365], ["Hf", 0.1123, 0.4172, 0.8255], ["Zn", 0.9621, 0.4192, 0.5057], ["O", 0.9021, 0.2808, 0.5355], ["O", 0.9539, 0.9857, 0.4666], ["O", 0.467, 0.4423, 0.6357], ["O", 0.762, 0.8075, 0.4686], ["O", 0.306, 0.713, 0.5431], ["O", 0.8738, 0.3717, 0.4345], ["Hf", 0.2025, 0.2361, 0.7403], ["O", 0.6989, 0.9949, 0.5321], ["O", 0.8842, 0.5415, 0.6125], ["O", 0.6469, 0.4634, 0.5703], ["O", 0.3523, 0.7188, 0.6426], ["O", 0.5692, 0.3839, 0.7174], ["Hf", 0.9538, 0.2569, 0.894], ["Zn", 0.3039, 0.694, 0.7409], ["O", 0.7845, 0.5523, 0.9492], ["O", 0.5723, 0.6838, 0.6014], ["O", 0.0411, 0.5074, 0.4612], ["O", 0.1135, 0.085, 0.7242], ["O", 0.7312, 0.6751, 0.7724], ["Zn", 0.8652, 0.9083, 0.6074], ["O", 0.521, 0.2822, 0.8568], ["O", 0.1134, 0.0139, 0.8212], ["O", 0.7061, 0.918, 0.7326], ["Zn", 0.3937, 0.7912, 0.8217], ["Zn", 0.2293, 0.0295, 0.5882], ["Hf", 0.9303, 0.9639, 0.8313], ["O", 0.8394, 0.5336, 0.5355], ["Zn", 0.4139, 0.775, 0.5839], ["Zn", 0.2061, 0.837, 0.5148], ["O", 0.7065, 0.2129, 0.4628], ["O", 0.2219, 0.7249, 0.4631], ["O", 0.6271, 0.0191, 0.8915], ["Zn", 0.3536, 0.1516, 0.931], ["O", 0.0319, 0.7271, 0.614], ["Zn", 0.7339, 0.0833, 0.7512], ["Hf", 0.0822, 0.4988, 0.7259], ["Zn", 0.1769, 0.7586, 0.6453], ["O", 0.941, 0.3463, 0.8386], ["Zn", 0.6924, 0.9098, 0.6732], ["O", 0.6897, 0.5911, 0.6805], ["O", 0.7074, 0.1929, 0.7026], ["O", 0.5045, 0.0071, 0.4686], ["O", 0.6352, 0.1256, 0.9908], ["Hf", 0.5365, 0.0939, 0.8461], ["O", 0.999, 0.8573, 0.7736], ["O", 0.1315, 0.6205, 0.9865], ["O", 0.7246, 0.3549, 0.6431], ["O", 0.9411, 0.9987, 0.5626], ["O", 0.3634, 0.2767, 0.7156], ["O", 0.4569, 0.6227, 0.7191], ["O", 0.8026, 0.5883, 0.8472], ["Zn", 0.7496, 0.1808, 0.517], ["O", 0.27, 0.4936, 0.8555], ["O", 0.4716, 0.048, 0.7005], ["O", 0.1235, 0.1227, 0.4333], ["O", 0.0368, 0.5241, 0.886], ["O", 0.9292, 0.2544, 0.62], ["O", 0.4414, 0.4996, 0.4639], ["O", 0.5079, 0.1908, 0.6264], ["Hf", 0.5187, 0.2254, 0.6861], ["O", 0.131, 0.3504, 0.6908], ["Hf", 0.6807, 0.6412, 0.5546], ["O", 0.4691, 0.9383, 0.6042], ["O", 0.5502, 0.8042, 0.6782], ["O", 0.5039, 0.6678, 0.8406], ["Zn", 0.652, 0.8751, 0.9282], ["O", 0.0559, 0.3409, 0.7654], ["O", 0.9816, 0.7874, 0.859], ["O", 0.6251, 0.6305, 0.4338], ["O", 0.2404, 0.7802, 0.7951], ["O", 0.6879, 0.2336, 0.5723], ["O", 0.8712, 0.0927, 0.7897], ["O", 0.248, 0.5252, 0.7506], ["Hf", 0.8826, 0.8974, 0.5145], ["Zn", 0.0036, 0.1641, 0.569], ["Zn", 0.1588, 0.5983, 0.4952], ["Zn", 0.4677, 0.0214, 0.7597], ["O", 0.7282, 0.7466, 0.8961], ["Zn", 0.8299, 0.8295, 0.7599], ["O", 0.1617, 0.1899, 0.5939], ["O", 0.778, 0.9628, 0.9605], ["O", 0.564, 0.7163, 0.5159], ["O", 0.138, 0.2636, 0.8712], ["O", 0.4716, 0.1779, 0.546], ["Zn", 0.8435, 0.5261, 0.793], ["O", 0.4813, 0.2546, 0.9511], ["O", 0.0256, 0.247, 0.9508], ["O", 0.367, 0.092, 0.8735], ["Hf", 0.8134, 0.3793, 0.5861], ["O", 0.0922, 0.517, 0.5412], ["O", 0.2523, 0.9945, 0.531], ["O", 0.2839, 0.4603, 0.9562], ["O", 0.3794, 0.8841, 0.9866], ["Zn", 0.6087, 0.3218, 0.911], ["Zn", 0.3748, 0.0895, 0.5047], ["Zn", 0.0752, 0.7216, 0.812], ["O", 0.816, 0.7695, 0.5612], ["Zn", 0.7717, 0.0893, 0.9185], ["Hf", 0.7403, 0.4199, 0.7], ["Zn", 0.3886, 0.3534, 0.4951], ["O", 0.7673, 0.8805, 0.8214], ["O", 0.7748, 0.2649, 0.9111], ["Zn", 0.4126, 0.4548, 0.7408], ["O", 0.2962, 0.0799, 0.7765], ["O", 0.9676, 0.7449, 0.9496], ["O", 0.0855, 0.6563, 0.6898], ["Zn", 0.7928, 0.1758, 0.6487], ["O", 0.9218, 0.0803, 0.8801], ["O", 0.3091, 0.2315, 0.4664], ["O", 0.488, 0.937, 0.8132], ["Hf", 0.4526, 0.4725, 0.8501], ["Zn", 0.6286, 0.6138, 0.9295], ["O", 0.2862, 0.8621, 0.7188], ["Hf", 0.1658, 0.9463, 0.7594], ["O", 0.2476, 0.296, 0.8015], ["Zn", 0.1897, 0.5, 0.9117], ["Hf", 0.5077, 0.6118, 0.6556], ["O", 0.4085, 0.4383, 0.5439]]}, "structure_after_r2scan": {"lattice_angstrom": [[10.88, 0.0, 0.0], [0.0, 10.88, 0.0], [0.0, 0.0, 32.319]], "sites_fractional": [["Si", 0.0119, 0.0213, 0.4224], ["Si", 0.2339, 0.211, 0.422], ["Si", 0.9765, 0.4657, 0.4171], ["Si", 0.2631, 0.7645, 0.4168], ["Si", 0.473, 0.9709, 0.4201], ["Si", 0.7618, 0.2667, 0.4221], ["Si", 0.5148, 0.53, 0.4201], ["Si", 0.728, 0.7321, 0.4238], ["Si", 0.1297, 0.3646, 0.3802], ["Si", 0.3751, 0.1179, 0.3781], ["Si", 0.1155, 0.875, 0.38], ["Si", 0.3734, 0.6255, 0.3764], ["Si", 0.6199, 0.3766, 0.3814], ["Si", 0.871, 0.1264, 0.3801], ["Si", 0.6258, 0.8728, 0.3802], ["Si", 0.8728, 0.6237, 0.3817], ["Si", 0.9997, 0.2465, 0.3367], ["Si", 0.2457, 0.9958, 0.3364], ["Si", 0.9961, 0.7474, 0.3376], ["Si", 0.248, 0.4957, 0.337], ["Si", 0.4993, 0.25, 0.3377], ["Si", 0.7495, 0.9995, 0.3376], ["Si", 0.5008, 0.7513, 0.3359], ["Si", 0.747, 0.4997, 0.3377], ["Si", 0.125, 0.125, 0.2945], ["Si", 0.375, 0.375, 0.2945], ["Si", 0.125, 0.625, 0.2945], ["Si", 0.375, 0.875, 0.2945], ["Si", 0.625, 0.125, 0.2945], ["Si", 0.875, 0.375, 0.2945], ["Si", 0.625, 0.625, 0.2945], ["Si", 0.875, 0.875, 0.2945], ["Si", 0.0, 0.0, 0.2525], ["Si", 0.25, 0.25, 0.2525], ["Si", 0.0, 0.5, 0.2525], ["Si", 0.25, 0.75, 0.2525], ["Si", 0.5, 0.0, 0.2525], ["Si", 0.75, 0.25, 0.2525], ["Si", 0.5, 0.5, 0.2525], ["Si", 0.75, 0.75, 0.2525], ["Si", 0.125, 0.375, 0.2104], ["Si", 0.375, 0.125, 0.2104], ["Si", 0.125, 0.875, 0.2104], ["Si", 0.375, 0.625, 0.2104], ["Si", 0.625, 0.375, 0.2104], ["Si", 0.875, 0.125, 0.2104], ["Si", 0.625, 0.875, 0.2104], ["Si", 0.875, 0.625, 0.2104], ["Si", 0.0, 0.25, 0.1683], ["Si", 0.25, 0.0, 0.1683], ["Si", 0.0, 0.75, 0.1683], ["Si", 0.25, 0.5, 0.1683], ["Si", 0.5, 0.25, 0.1683], ["Si", 0.75, 0.0, 0.1683], ["Si", 0.5, 0.75, 0.1683], ["Si", 0.75, 0.5, 0.1683], ["Si", 0.125, 0.125, 0.1262], ["Si", 0.375, 0.375, 0.1262], ["Si", 0.125, 0.625, 0.1262], ["Si", 0.375, 0.875, 0.1262], ["Si", 0.625, 0.125, 0.1262], ["Si", 0.875, 0.375, 0.1262], ["Si", 0.625, 0.625, 0.1262], ["Si", 0.875, 0.875, 0.1262], ["Si", 0.0015, 0.9988, 0.0827], ["Si", 0.2506, 0.2506, 0.0841], ["Si", 0.0022, 0.4981, 0.0845], ["Si", 0.2477, 0.7516, 0.0827], ["Si", 0.4997, 0.0018, 0.0861], ["Si", 0.7498, 0.2537, 0.0823], ["Si", 0.5007, 0.501, 0.0822], ["Si", 0.7511, 0.7494, 0.0845], ["Si", 0.1294, 0.3751, 0.0413], ["Si", 0.3769, 0.1257, 0.0435], ["Si", 0.1214, 0.8748, 0.0379], ["Si", 0.3769, 0.628, 0.0402], ["Si", 0.6263, 0.3829, 0.0371], ["Si", 0.8828, 0.1294, 0.0409], ["Si", 0.6247, 0.8774, 0.0449], ["Si", 0.8798, 0.6278, 0.0432], ["Si", 0.986, 0.2756, 0.9979], ["Si", 0.2697, 0.9877, 0.0009], ["Si", 0.0193, 0.7211, 0.9971], ["Si", 0.2344, 0.5184, 0.9997], ["Si", 0.5223, 0.2249, 0.0007], ["Si", 0.7332, 0.02, 0.0052], ["Si", 0.4781, 0.7836, 0.0022], ["Si", 0.7832, 0.4914, 0.9983], ["O", 0.7723, 0.3656, 0.766], ["Hf", 0.6722, 0.7105, 0.8358], ["Zn", 0.6021, 0.6907, 0.7299], ["O", 0.2281, 0.0571, 0.9591], ["Hf", 0.3885, 0.8898, 0.6674], ["Zn", 0.6036, 0.3121, 0.7817], ["Hf", 0.5082, 0.3326, 0.5845], ["O", 0.2285, 0.9229, 0.6374], ["O", 0.4919, 0.4389, 0.7955], ["O", 0.3658, 0.8682, 0.4283], ["O", 0.88, 0.3802, 0.9922], ["O", 0.5826, 0.136, 0.7882], ["Zn", 0.6026, 0.8713, 0.4949], ["O", 0.8383, 0.8015, 0.6578], ["O", 0.7183, 0.0086, 0.6276], ["O", 0.0259, 0.7636, 0.5198], ["Hf", 0.9771, 0.6295, 0.5623], ["Hf", 0.9178, 0.6406, 0.6605], ["Zn", 0.4171, 0.5965, 0.514], ["O", 0.8989, 0.4988, 0.7041], ["O", 0.5408, 0.4826, 0.9021], ["Zn", 0.0997, 0.2562, 0.64], ["Hf", 0.8915, 0.6476, 0.9028], ["Zn", 0.8954, 0.2445, 0.7861], ["O", 0.0184, 0.5468, 0.7893], ["O", 0.5447, 0.752, 0.9579], ["Hf", 0.5829, 0.053, 0.5825], ["Hf", 0.2191, 0.1261, 0.8368], ["Hf", 0.1184, 0.4007, 0.8197], ["Zn", 0.9576, 0.4074, 0.505], ["O", 0.8996, 0.2698, 0.5362], ["O", 0.9546, 0.9773, 0.4668], ["O", 0.4596, 0.4284, 0.6355], ["O", 0.7622, 0.7989, 0.4688], ["O", 0.3074, 0.7022, 0.5431], ["O", 0.8709, 0.368, 0.435], ["Hf", 0.1952, 0.2144, 0.7384], ["O", 0.696, 0.9837, 0.5333], ["O", 0.8828, 0.5287, 0.613], ["O", 0.6458, 0.4512, 0.5728], ["O", 0.3478, 0.7071, 0.6422], ["O", 0.5609, 0.3648, 0.7196], ["Hf", 0.9449, 0.2821, 0.8948], ["Zn", 0.2887, 0.6733, 0.7429], ["O", 0.7682, 0.5512, 0.9518], ["O", 0.5701, 0.6714, 0.603], ["O", 0.0361, 0.5008, 0.4618], ["O", 0.1045, 0.064, 0.7237], ["O", 0.7123, 0.6649, 0.7749], ["Zn", 0.8544, 0.8953, 0.6065], ["O", 0.5066, 0.2737, 0.8591], ["O", 0.1033, 0.9937, 0.8223], ["O", 0.6992, 0.9052, 0.7336], ["Zn", 0.381, 0.7816, 0.8226], ["Zn", 0.2307, 0.0166, 0.5879], ["Hf", 0.9207, 0.9571, 0.8355], ["O", 0.837, 0.5209, 0.5365], ["Zn", 0.4139, 0.7645, 0.5839], ["Zn", 0.21, 0.8257, 0.5137], ["O", 0.7025, 0.2132, 0.4637], ["O", 0.2215, 0.7167, 0.4628], ["O", 0.6224, 0.0197, 0.8929], ["Zn", 0.3477, 0.1463, 0.9327], ["O", 0.0345, 0.709, 0.6147], ["Zn", 0.7251, 0.0687, 0.7528], ["Hf", 0.0743, 0.4814, 0.7256], ["Zn", 0.1747, 0.7498, 0.6466], ["O", 0.9354, 0.3488, 0.8342], ["Zn", 0.6885, 0.8911, 0.6746], ["O", 0.6732, 0.5742, 0.6836], ["O", 0.701, 0.1763, 0.7035], ["O", 0.5073, 0.0017, 0.4688], ["O", 0.6309, 0.1237, 0.9912], ["Hf", 0.5251, 0.0865, 0.8482], ["O", 0.9883, 0.8393, 0.774], ["O", 0.1289, 0.6209, 0.9874], ["O", 0.7244, 0.3418, 0.6449], ["O", 0.9388, 0.9845, 0.5629], ["O", 0.3557, 0.2585, 0.7149], ["O", 0.4377, 0.6028, 0.7189], ["O", 0.7886, 0.5764, 0.8501], ["Zn", 0.7439, 0.1695, 0.517], ["O", 0.2531, 0.4816, 0.8569], ["O", 0.4637, 0.0321, 0.7025], ["O", 0.1212, 0.119, 0.4347], ["O", 0.9989, 0.4863, 0.8992], ["O", 0.925, 0.2388, 0.6205], ["O", 0.4418, 0.4948, 0.4631], ["O", 0.5063, 0.178, 0.6273], ["Hf", 0.5148, 0.2069, 0.6871], ["O", 0.1279, 0.3363, 0.6899], ["Hf", 0.6788, 0.6295, 0.556], ["O", 0.4662, 0.9259, 0.6059], ["O", 0.5425, 0.7883, 0.6808], ["O", 0.4903, 0.6566, 0.8419], ["Zn", 0.6487, 0.874, 0.9296], ["O", 0.0492, 0.3188, 0.763], ["O", 0.9713, 0.7701, 0.8617], ["O", 0.6237, 0.6268, 0.4342], ["O", 0.2286, 0.7622, 0.7956], ["O", 0.6848, 0.221, 0.5733], ["O", 0.865, 0.0767, 0.7905], ["O", 0.2345, 0.4983, 0.7574], ["Hf", 0.8845, 0.885, 0.5137], ["Zn", 1.0, 0.1503, 0.569], ["Zn", 0.1536, 0.5906, 0.4942], ["Zn", 0.4591, 0.0093, 0.7621], ["O", 0.7167, 0.7388, 0.8977], ["Zn", 0.8166, 0.8159, 0.7639], ["O", 0.1588, 0.1752, 0.5938], ["O", 0.7757, 0.9649, 0.96], ["O", 0.5651, 0.7073, 0.5174], ["O", 0.1249, 0.2563, 0.8669], ["O", 0.468, 0.1642, 0.5476], ["Zn", 0.8425, 0.4944, 0.8017], ["O", 0.4738, 0.2507, 0.9527], ["O", 0.0227, 0.2472, 0.95], ["O", 0.3538, 0.0822, 0.8747], ["Hf", 0.8113, 0.3661, 0.5865], ["O", 0.0916, 0.506, 0.541], ["O", 0.2553, 0.982, 0.531], ["O", 0.2797, 0.4625, 0.9557], ["O", 0.375, 0.8846, 0.9883], ["Zn", 0.5989, 0.3172, 0.9124], ["Zn", 0.3736, 0.082, 0.5038], ["Zn", 0.058, 0.7085, 0.813], ["O", 0.8149, 0.7568, 0.5618], ["Zn", 0.7731, 0.0917, 0.9176], ["Hf", 0.7325, 0.4082, 0.7016], ["Zn", 0.3904, 0.3484, 0.4929], ["O", 0.7601, 0.8691, 0.8241], ["O", 0.7675, 0.2698, 0.9106], ["Zn", 0.402, 0.4353, 0.7421], ["O", 0.2847, 0.0582, 0.7772], ["O", 0.9578, 0.739, 0.9516], ["O", 0.088, 0.6394, 0.6911], ["Zn", 0.7868, 0.1631, 0.6493], ["O", 0.9144, 0.0896, 0.8784], ["O", 0.3065, 0.2248, 0.467], ["O", 0.4782, 0.926, 0.8158], ["Hf", 0.4392, 0.4645, 0.852], ["Zn", 0.6105, 0.6104, 0.9318], ["O", 0.2749, 0.8425, 0.7186], ["Hf", 0.1541, 0.9258, 0.7597], ["O", 0.245, 0.2734, 0.7993], ["Zn", 0.1675, 0.4783, 0.9139], ["Hf", 0.4979, 0.5965, 0.6559], ["O", 0.4123, 0.4278, 0.5429]]}, "definitions": "The barrier for holes is the channel's valence edge less the insulator's, and that for electrons is the insulator's conduction edge less the channel's. By our own rule, the glass's valence edge passes over one filled level for every 20 anions, which in oxides usually puts it 0.2 to 0.7 eV under the highest, and with nitrogen can put it further. Its conduction edge passes over up to as many empty levels that are spread over fewer than ten atoms.", "run_times": ["r²SCAN and HSE06 on the channel's crystal in our DFT code (8 atoms): 26 s on 16 vCPUs (Intel Xeon).", "melt, quench and vibrations of the glass with PET-MAD, 6 runs (120 atoms): 1,424 to 3,411 s each on 4 vCPUs (AMD EPYC, Intel Xeon).", "r²SCAN relaxation of the glass in our DFT code, 6 runs (120 atoms): 256 to 557 s each on 16 vCPUs (AMD EPYC, Intel Xeon).", "levels of the glass in our DFT code, once with HSE06 and twice with dielectric-dependent PBE0, 6 runs (120 atoms): 662 to 1,218 s each on 16 vCPUs (AMD EPYC, Intel Xeon).", "melt and quench of the insulator on the channel with PET-MAD, 10 runs (236 atoms): 957 to 4,387 s each on 16 vCPUs (AMD EPYC, Intel Xeon).", "r²SCAN relaxation of the stack in our DFT code, 10 runs (236 atoms): 171 to 645 s each on 16 vCPUs (AMD EPYC, Intel Xeon)."]}